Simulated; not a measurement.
{"formula": "ErZn5", "space_group": "P6_3/mmc", "property": "orbital make-up of the electronic states", "method": {"name": "r²SCAN, with Löwdin's projections of the states", "program": "our DFT code", "known_error": "In our tests on 61 crystals, our DFT code and VASP agreed within 0.05 eV on a centre and 1 point on a share nine times in ten, but another choice of orbitals often changes a share by 10 to 60% of itself, and typically moves a centre by 0.1 eV, or by 0.3 for an early metal's d and 0.7 for a metal's p."}, "notes": ["Our DFT code projects the states on free atoms' orbitals, made orthogonal by Löwdin's method, and our own script averages over energy, so counts and shares are approximate.", "A shell's centre is the mean energy of the middle 80% of its filled states, over all its element's atoms, and its marks are the means around their 10% and 90% points. Its count includes its share of the bonds, so a formally empty shell has one too.", "In our tests against measurement (in arXiv:1505.05245 and arXiv:2007.11150), r²SCAN put the d states of Zn and Cd 1.6 to 3.2 eV too high.", "Energies are from the Fermi level, and states are counted down to −17 eV. A shell may have gaps between its marks, so its centre is a mean and needn't be a level. Weight in a distant band can pull a mark far out, and the centre too.", "Densities of states are of both spins, and are converged to about 5%, except beside narrow peaks and in dips. Those at the Fermi level are averaged over about 0.1 eV, so beside a steep edge they take in its tail.", "The d shell of Er is wide enough to take in part of the neighbours' states, so its weight in the filled states and at the Fermi level can be too high.", "The remaining notes are on the crystal's structure and ground state.", "A real form can lie above another if it is made at high pressure or temperature. DFT can also misrank two forms, as r²SCAN puts rutile above anatase, and hcp Co above bcc.", "Er is calculated as trivalent, with its 4f electrons held in the core, so their moment and levels are left out. Its PAW file is pslibrary's, regenerated with an added f projector that was set by agreement with VASP."], "caution": "Some of these results are doubtful; see the notes after them.", "structure": {"cell": {"a": 8.753, "c": 8.878}, "sites": [["Er", "6h", 0.1894, 0.3788, 0.25], ["Zn", "2a", 0, 0, 0], ["Zn", "4f", "1/3", "2/3", 0.0143], ["Zn", "6g", 0.5, 0, 0], ["Zn", "6h", 0.568, 0.136, 0.25], ["Zn", "12k", 0.1608, 0.3216, 0.5931]], "relaxed_in": "r²SCAN", "starting_structure": "a calculated one from the Materials Project"}, "values": {"filled_shells": {"Er 5d": {"electrons_per_atom": 3.0, "centre_eV": -2.22, "lower_mark_eV": -6.7, "upper_mark_eV": -0.3}, "Zn 3d": {"electrons_per_atom": 10.0, "centre_eV": -7.7, "lower_mark_eV": -8.4, "upper_mark_eV": -7.1}}, "states_at_the_fermi_level_per_eV_per_atom": 0.25, "mean_states_per_eV_per_atom_in_ranges_from_the_fermi_level": {"−1.5 to 0 eV": 0.38, "−0.3 to 0 eV": 0.3, "0 to 0.3 eV": 0.22, "0 to 1.5 eV": 0.29}, "shares_at_the_fermi_level_percent": {"Er 5d": 49, "Zn 3d": 2, "the rest": 49}, "states_at_the_fermi_level_per_eV_per_atom_of_its_element": {"Er 5d": 0.72, "Zn 3d": 0.007}}, "ground_state": {"method": "r²SCAN", "program": "our DFT code", "energy_above_hull_meV_per_atom": 12, "magnetic_order_without_4f_moments": "none"}, "notes_on_the_results": {"notes": ["Within 1.5 eV of the Fermi level the density of states, per eV and atom and averaged over about 0.1 eV, is highest (0.50) at −1.15 eV. It stays above half of that from −2.73 to −0.03 eV, which reaches beyond those 1.5 eV. Within 1.5 eV of the Fermi level it is lowest (0.22) at +0.25 eV.", "The rest of the states lies in shells that aren't named, such as most elements' outer s, or in no orbital, as between the atoms. At the Fermi level it is so large that the named shells are a poor description. Most metals' empty p shells aren't projected on, so their neighbours' counts and shares take in part of that weight.", "The remaining notes are on the crystal's structure and ground state.", "Another structure of this formula, one from the Materials Project in space group P6/mmm, lies 11 meV per atom below the crystal."]}, "run_times": {"this_property": ["Our DFT code, r²SCAN single point with density of states (36 atoms, 100 k-points, 648-point k-mesh for the density of states): 3.5 min on 16 vCPUs (Intel Xeon)."]}}